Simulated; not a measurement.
{"formula": "Li6Rh2O7", "space_group": "P-1", "property": "Bader charges", "method": {"name": "r²SCAN, with Bader's analysis of the density", "program": "our DFT code", "known_error": "In our tests on over 100 crystals, our DFT code's and VASP's mean charges of an element differed by 0.01 e in the median, and by about 0.3 e at most, in perchlorates, where our DFT code's match a calculation with all the electrons."}, "notes": ["Sites are numbered by element in the order of the structure's list, and are given only where an element's atoms differ by 0.05 e or more.", "A Bader charge is not an oxidation state: in a salt it's usually smaller, and in an alloy it also counts how the atoms share the space.", "Our own script averages the atoms' charges, and gives any maximum of the density on a bond between two like atoms of a non-metal or metalloid to those atoms.", "The remaining notes are on the crystal's structure and ground state.", "r²SCAN can choose the wrong magnetic order, or give one to a crystal that really has none."], "caution": "The crystal's structure or ground state is in some doubt; see the notes after the results.", "structure": {"cell": {"a": 5.02, "b": 5.113, "c": 5.857, "alpha": 73.42, "beta": 88.79, "gamma": 76.95}, "sites": [["Li", "2i", 0.1434, 0.2928, 0.1755], ["Li", "2i", 0.1463, 0.3109, 0.6759], ["Li", "2i", 0.4172, 0.7272, 0.5586], ["Rh", "2i", 0.3597, 0.7615, 0.0645], ["O", "1a", 0, 0, 0], ["O", "2i", 0.2369, 0.5319, 0.3649], ["O", "2i", 0.2732, 0.5076, 0.8791], ["O", "2i", 0.4951, -0.0034, 0.2385]], "relaxed_in": "r²SCAN", "starting_structure": "a calculated one from the Open Quantum Materials Database"}, "values": {"mean_charges_e": {"Li": 0.9, "Rh": 1.57, "O": -1.22}, "charges_of_unlike_sites_e": {"O1": -1.04, "O2": -1.36, "O3": -1.18, "O4": -1.2}, "mean_basin_volumes_Å3": {"Li": 3.1, "Rh": 10.8, "O": 14.3}}, "ground_state": {"method": "r²SCAN", "program": "our DFT code", "energy_above_hull_meV_per_atom": 23, "magnetic_order": "ferromagnetic", "kind_of_order_is_decided_in_this_method": false}, "notes_on_the_results": {"notes": ["The remaining notes are on the crystal's structure and ground state.", "The magnetic order is undecided, since the lowest states are too close to rank with confidence.", "Without a U, the gap in r²SCAN of a compound with moments on an open d shell can be several times too narrow.", "The ground state leaves out spin–orbit coupling, which is strong on Rh, and can change or remove the moments, and with them the order and any gap."]}, "run_times": {"this_property": ["Our DFT code, r²SCAN single point with Bader charges (15 atoms, 320 k-points, spin-polarised): 37 s on 16 vCPUs (Intel Xeon)."]}}